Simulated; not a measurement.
{"formula": "ZnIn2Te2S2", "space_group": "P1", "property": "electronic permittivity and Born charges", "method": {"name": "HSE06 perturbation theory, with the ions held, on the structure from r²SCAN+rVV10", "program": "dft", "known_error": "In our tests of HSE06 on 19 crystals without moments, the electronic permittivity was typically 2% from the measured one, and at worst 35% too low."}, "notes": ["The indices and the reflectance, at normal incidence, hold well below the gap and above the vibrations, and the polarisability is by Clausius and Mossotti's relation. A single permittivity is a mean over directions, and the single index and the reflectance follow from the mean electronic permittivity. The principal indices are listed lowest first, and the birefringence is their spread.", "Tensors have x along a and y in the plane of a and b, and a Born tensor is that of the atom at its site's listed position, with a row for each direction of the field. An element's sites are numbered in the structure's order.", "The structure's stability wasn't tested in HSE06.", "The values leave out spin–orbit coupling.", "The remaining notes are on the crystal's structure and ground state.", "The gap in r²SCAN+rVV10 is typically 20 to 30% too narrow, by our tests."], "caution": "Some of these results are doubtful; see the notes after them.", "structure": {"cell": {"a": 5.654, "b": 5.936, "c": 7.127, "alpha": 67.29, "beta": 66.62, "gamma": 89.88}, "sites": [["Zn", "1a", 0, 0, 0], ["In", "1a", 0.2737, 0.7733, 0.5093], ["In", "1a", 0.4928, 0.5381, 0.0169], ["Te", "1a", 0.063, 0.1518, 0.2833], ["Te", "1a", 0.8631, 0.3711, 0.7302], ["S", "1a", 0.3731, 0.9038, 0.7688], ["S", "1a", 0.6528, 0.6617, 0.2485]], "relaxed_in": "r²SCAN+rVV10", "starting_structure": "a calculated one from the Open Quantum Materials Database"}, "values": {"electronic_permittivity": 6.88, "refractive_index": 2.62, "principal_refractive_indices": [2.546, 2.621, 2.699], "birefringence": 0.153, "reflectance_below_the_gap": 0.201, "electronic_polarisability_Å3_per_formula_unit": 31.5, "electronic_permittivity_tensor": [[6.5, 0.06, -0.05], [0.06, 7.02, 0.21], [-0.05, 0.21, 7.12]], "born_charges_e": [{"site": "Zn", "mean": 2.1, "tensor": [[2.06, 0.36, 0], [-0.39, 2.26, 0], [0.16, 0.04, 1.97]]}, {"site": "In1", "mean": 2.86, "tensor": [[2.65, 0.2, 0.01], [-0.22, 2.58, 0.03], [-0.05, -0.19, 3.35]]}, {"site": "In2", "mean": 2.83, "tensor": [[2.82, -0.5, -0.06], [0.52, 2.96, -0.03], [-0.2, -0.03, 2.72]]}, {"site": "Te1", "mean": -1.56, "tensor": [[-1.39, -0.46, -0.17], [-0.4, -1.65, 0.31], [-0.24, 0.35, -1.64]]}, {"site": "Te2", "mean": -1.45, "tensor": [[-1.5, 0.43, 0.25], [0.45, -1.37, 0.59], [0.36, 0.6, -1.48]]}, {"site": "S1", "mean": -2.38, "tensor": [[-2.38, 0.37, -0.61], [0.5, -2.31, -0.32], [-0.37, -0.27, -2.46]]}, {"site": "S2", "mean": -2.4, "tensor": [[-2.26, -0.38, 0.59], [-0.47, -2.47, -0.58], [0.33, -0.5, -2.45]]}]}, "ground_state": {"method": "r²SCAN+rVV10", "program": "dft", "energy_above_hull_meV_per_atom": 46, "magnetic_order": "none"}, "notes_on_the_results": {"notes": ["Those differ slightly, which adds to the error of any difference between the runs, and can by itself fail a check.", "The field's first k-mesh was too coarse, so HSE06's response is from a finer one.", "Where the gap without exact exchange is narrow or closed, as it is here, HSE06's electronic permittivity can be far off."]}, "run_times": {"this_property": ["HSE06 single point (7 atoms, 45 k-points): 43 s on 16 vCPUs (Intel Xeon).", "HSE06 DFPT permittivity and Born charges with their ground state (7 atoms, 45 k-points): 17 min on 16 vCPUs (Intel Xeon).", "r²SCAN DFPT permittivity and Born charges with their ground state (7 atoms, 45 k-points): 72 s on 16 vCPUs (Intel Xeon).", "r²SCAN DFPT permittivity and Born charges with their ground state (7 atoms, 150 k-points, 378-point k-mesh for the density and further k-points of its own for the field's response): 1.9 min on 16 vCPUs (AMD EPYC).", "HSE06 DFPT permittivity and Born charges with their ground state (7 atoms, 180 k-points, further k-points of its own for the field's response): 7.7 min on 32 vCPUs (Intel Xeon).", "Together these used 9.5 vCPU-hours."]}}